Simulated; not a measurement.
{"formula": "Sc2Ni2Cu", "space_group": "P4/mbm", "property": "optical response and colour of a metal", "method": {"name": "r²SCAN", "program": "dft", "known_error": "In our tests on 21 metals, its reflectance near 633 nm missed the measured one by 4 percentage points in the median, but by 19 to 28 in copper, TiN and AuAl₂, and in an earlier test by 38 in VN."}, "notes": ["The spectrum is that of independent particles, without local fields or spin–orbit coupling. The free electrons' damping isn't calculated, but taken as 0.1 eV. The transitions between bands are smeared by 0.1 eV, and their lifetimes, which would smooth peaks and dips, are left out.", "A reflectance is a flat surface's at normal incidence, and the colour is that of its mirror reflection in daylight. They and ε are means over polarisations. The film is free-standing and has that mean ε, and the sunlight is AM1.5G. The sphere is far smaller than the wavelength, and a value for a range is a mean over photon energy.", "r²SCAN puts the filled d bands of Cu too high, so any transitions from them begin too low, in a true metal by some tenths of an eV.", "The lowest plasmon is taken as the first energy at which ε₁ rises through zero with an ε₂ under 2, or under 5 if that zero is sharp. The strongest peak of energy loss can lie far higher. Over 8 eV ε₁ often grazes zero, so the plasmon can be many eV wide, and another zero could have counted. Its energy hasn't been tested against measurement."], "values": {"unscreened_plasma_energy_of_free_electrons_eV": 4.14, "least_unscreened_plasma_energy_over_polarisations_eV": 4.04, "polarisation_of_plasmon_and_onset": "none, as they are those of the mean ε", "lowest_plasmon_eV": 13.01, "interband_onset_eV": null, "reflectance_percent": {"450 nm": 56, "550 nm": 58, "633 nm": 60, "650 nm": 60}, "permittivity_at_633_nm": {"ε1": -5.5, "ε2": 21}, "interband_ε2": {"0.5 eV": 78, "0.75 eV": 48, "1 eV": 32, "1.25 eV": 26, "1.5 eV": 24, "2 eV": 21, "3 eV": 12, "5 eV": 7.4}, "plasmonic_quality_−ε1/ε2_at_633_nm": 0.26, "colour_CIELAB": {"L*": 81, "a*": 1, "b*": 3, "C*": 3}, "sunlight_absorbed_by_an_opaque_piece_percent": 37, "daylight_through_a_10_nm_film_percent": 24, "width_of_hyperbolic_range_eV": 0.0, "absorption_of_a_small_sphere_in_water_um2_per_um3": {"400 to 700 nm": 17, "700 to 1350 nm": 5.3}, "mean_interband_ε2_from_800_to_2500_nm": 37}, "structure": {"cell": {"a": 6.693, "c": 3.428}, "sites": [["Sc", "4g", 0.174, 0.674, 0], ["Ni", "4h", 0.3718, 0.8718, 0.5], ["Cu", "2b", 0, 0, 0.5]], "relaxed_in": "r²SCAN", "starting_structure": "a calculated one from the Alexandria database"}, "ground_state": {"method": "r²SCAN", "program": "dft", "energy_above_hull_meV_per_atom": 68, "magnetic_order": "none"}, "notes_on_the_results": {"notes": ["The free electrons' plasma energy is 4.14 eV (4.0 across c and 4.3 along c). With the transitions between bands, the lowest plasmon lies at 13.01 eV, where the mean ε₁ rises through zero and ε₂, with the free electrons' part, is 0.81.", "The mean ε₂ of the transitions between bands is already over 1 at 0.3 eV, the lowest energy that is looked at, so no onset is given. A clear window, in which it stays under 1 just above the plasmon, is looked for only where the plasmon lies under 5 eV.", "The absorption of a small sphere of it in water has no strong, clear peak between 0.5 and 5 eV, but rises to 72 μm² per μm³ by 5 eV. The sphere's plasmon needs ε₁ near −3.5 and a small ε₂.", "The remaining notes are on the crystal's structure and ground state.", "Another structure of this formula, one from Alexandria in space group Immm, lies 68 meV per atom below the crystal."]}, "run_times": {"this_property": ["r²SCAN single point with independent-particle optics (10 atoms, 400 k-points, 200-point k-mesh for the optics, 167 bands, k·p interpolation between the k-points): 2.4 min on 4 vCPUs (Intel Xeon)."]}}